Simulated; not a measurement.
{"formula": "Au2O(SeO3)2", "space_group": "Pba2", "property": "point defect", "of": {"defect": "interstitial O"}, "method": {"name": "HSE06 supercell at one k-point, with the atoms held where r²SCAN+rVV10 left them after a search in PBEsol, and corrected for its size", "program": "VASP 6.6.1, with our DFT code for the band gap and the permittivities, and pydefect 0.10.1 for the correction", "known_error": "This sort of defect wasn't checked systematically, but donors' levels deeper than 0.1 eV were 0.3 eV from measured ones on average, and anion vacancies' 0.5 eV."}, "notes": ["Charges from 0 to −2 were calculated, in a supercell of 88 atoms whose images lie 10.5 Å apart. There, at one mean-value k-point, away from Γ, VASP relaxed nine defect structures with PBEsol, and then, with r²SCAN+rVV10, the best at each charge that the defect held. A relaxation stops, often at its first step in the second functional, once it is predicted to gain under 4 meV more in the first or 8 meV in the second, and that gain is counted. One that runs out of steps may have up to 50 meV left. The size correction (after Kumagai and Oba) uses a static permittivity of 4.3 to 9.6 by axis.", "Only its likeliest places were calculated, so a lower one may have been missed. Only the nearest neighbours are listed, so longer bonds may be left out.", "The remaining notes are on the crystal's structure and ground state.", "In our tests on compounds of Rh, Ir, Pd, Pt or Au with oxygen or a halogen, the gap in r²SCAN+rVV10 was typically 30 to 50% narrower than HSE06's, which may itself be too wide."], "caution": "Some of these results are doubtful; see the notes after them.", "values": {"host_band_gap_eV": 3.0, "stable_charges": [0], "further_charges_may_be_stable": true, "transition_levels": []}, "structure": {"cell": {"a": 6.911, "b": 11.419, "c": 3.977}, "sites": [["Au", "4c", 0.1927, 0.0645, 0], ["Se", "4c", 0.1059, 0.3271, 0.2644], ["O", "2a", 0, 0, 0.6879], ["O", "4c", 0.0324, 0.2107, 0.0148], ["O", "4c", 0.1223, 0.6247, 0.3614], ["O", "4c", 0.1587, 0.4173, 0.9298]], "relaxed_in": "r²SCAN+rVV10", "starting_structure": "a calculated one from the Materials Project"}, "ground_state": {"method": "r²SCAN+rVV10", "program": "our DFT code", "energy_above_hull_meV_per_atom": 5, "magnetic_order": "none"}, "notes_on_the_results": {"notes": ["VASP then ran HSE06 on three of the defect's structures and on the perfect cell, with the atoms held. Those are the states that were stable in r²SCAN or might become so, and the hybrid hasn't tested any other charge. The valence-band top is the perfect cell's highest level, moved by r²SCAN's step from its k-point to the true top, and the gap of 3.0 eV is HSE06's by our DFT code. These values leave out spin–orbit coupling, which widens the ground state's gap by 0.03 eV.", "The defect is neutral at every Fermi level, with no level found in the gap. No positive state was found to be stable in the gap. No negative state was found to be stable in the gap (though the crossing (0/−2) lies only 0.26 eV inside the conduction band).", "Counting from the valence-band top, the study from r²SCAN+rVV10's energies, in the same gap, has no level in the gap.", "At a charge of 0, it has 1 O at 1.37 Å, and one O atom has moved 0.7 Å away from it.", "At a charge of 0, HSE06 leaves a force of 0.7 eV/Å, net of any in the perfect cell, on an atom, so that state might gain up to some tenths of an eV by relaxing.", "No run was made at a positive charge, since the search stops where PBEsol shows no level of the defect's own for more holes, so such a state isn't ruled out. Not every starting structure settled in the search for a distortion that traps a hole at a charge of −2, so a lower state at a charge of −1 may have been missed.", "HSE06 often makes so wide a gap too narrow, by a few tenths of an eV or, in the widest, by over 2 eV, so levels may lie further from one edge or both than is given, and one just inside the true gap may be missed."]}, "run_times": {"this_property": ["Our DFT code, r²SCAN single point, 2 runs (22 atoms): 20 s (30 k-points) and 49 s (120 k-points) on 4 vCPUs (AMD EPYC).", "Our DFT code, r²SCAN single point with band energies (22 atoms, 30 k-points, bands at 72 k-points): 19 s on 16 vCPUs (AMD EPYC).", "Our DFT code, r²SCAN single point with band energies, 3 runs (22 atoms): from 22 s (30 k-points, bands at 8 k-points) to 32 s (30 k-points, bands at 26 k-points) on 4 vCPUs (AMD EPYC), summing to 81 s.", "Our DFT code, HSE06 single point with band energies (22 atoms, 30 k-points, bands at 2 k-points): 1.9 min on 16 vCPUs (AMD EPYC).", "Our DFT code, r²SCAN DFPT Γ-point phonons, permittivity and Born charges with their ground state (22 atoms, 48 k-points, further k-points of its own for the field's response): 12 min on 4 vCPUs (Intel Xeon Platinum 8124M).", "pydefect, finite-size charge corrections, 17 runs: 2 to 7 s each on 4 vCPUs, summing to 59 s.", "Its runs, timed or not, include those on the perfect crystal, and the semilocal search for the defect's structures."]}}